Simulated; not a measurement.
{"formula": "BaLa2Mg", "space_group": "P4mm", "property": "a calculation that gave no result", "of": {"calculation": "a calculation of field gradients", "settings": {"element": "La", "spin_orbit": false}}, "method": {"name": "a calculation of field gradients, for the crystal as relaxed in r²SCAN", "program": "dft"}, "notes": ["The remaining notes are on the crystal's structure and ground state.", "r²SCAN can give a metal moments that are too large, or that the real one lacks, and can choose the wrong order."], "structure": {"cell": {"a": 4.007, "c": 10.041}, "sites": [["Ba", "1a", 0, 0, 0], ["La", "1a", 0, 0, 0.4379], ["La", "1b", 0.5, 0.5, 0.6688], ["Mg", "1b", 0.5, 0.5, 0.2461]], "relaxed_in": "r²SCAN", "starting_structure": "a calculated one from the Alexandria database"}, "ground_state": {"method": "r²SCAN", "program": "dft", "energy_above_hull_meV_per_atom": 79, "magnetic_order": "ferromagnetic"}, "notes_on_the_results": {"notes": ["The electrons settled in another state when they were calculated again."]}, "run_times": {"this_calculation": ["r²SCAN single point with electric field gradients, 2 runs (4 atoms, 6,272 k-points, spin-polarised): 3.9 to 5.2 min each on 16 vCPUs (Intel Xeon)."]}}